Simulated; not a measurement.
{"formula": "BaEr2ZnO5", "space_group": "Pnma", "property": "effective masses", "method": {"name": "r²SCAN without spin–orbit coupling or phonons, as the bare bands' conductivity masses, averaged over each edge's carriers at 300 K", "program": "Our DFT code and BoltzTraP2 26.3.1", "known_error": "We have no test with 4f electrons in the core, and in our tests against HSE06 with spin–orbit coupling, r²SCAN's mean masses were 8% off for the electrons of 12 semiconductors and 13% off for the holes of nine, which were mostly too light."}, "notes": ["A carrier's mass is the harmonic mean over directions.", "The distance to the next band is the least at one k-point, among the states within 0.1 eV of the edge.", "Real 4f levels, which are left out, can lie within the gap, and then take the place of a band edge.", "The remaining notes are on the crystal's structure and ground state.", "Er is calculated as trivalent, with its 4f electrons held in the core, so their moment and levels are left out. Its PAW file is pslibrary's, regenerated with an added f projector that was set by agreement with VASP.", "The gap in r²SCAN is usually too narrow, but the 4f levels that are left out, above all Pr's and Tb's, can really lie inside a wide gap, and make the real one narrower still."], "values": {"electron_mass_mₑ": 0.9, "electron_masses_by_direction_mₑ": {"along b": 0.67, "along c": 0.89, "along a": 1.4}, "electron_density_of_states_mass_mₑ": 0.84, "effective_density_of_conduction_states_at_300_K_per_cm3": 1.9e+19, "conduction_bottom_at": "Γ", "distance_to_the_next_conduction_band_eV": 0.02, "hole_mass_mₑ": 1.1, "hole_masses_by_direction_mₑ": {"along b": 0.58, "along a": 0.97, "along c": 12}, "hole_density_of_states_mass_mₑ": 1.8, "effective_density_of_valence_states_at_300_K_per_cm3": 6e+19, "valence_top_at": "Γ", "distance_to_the_next_valence_band_eV": 0.0}, "structure": {"cell": {"a": 12.22, "b": 5.662, "c": 7}, "sites": [["Ba", "4c", 0.1007, 0.25, 0.0776], ["Er", "4c", 0.2079, 0.25, 0.6207], ["Er", "4c", 0.4255, 0.25, 0.9008], ["Zn", "4c", 0.3492, 0.25, 0.309], ["O", "4c", 0.3984, 0.25, 0.5771], ["O", "8d", 0.0658, 0.5014, 0.6645], ["O", "8d", 0.2247, 0.0002, 0.3605]], "relaxed_in": "r²SCAN", "starting_structure": "a measured one from the Crystallography Open Database"}, "ground_state": {"method": "r²SCAN", "program": "our DFT code", "energy_above_hull_meV_per_atom": 1, "magnetic_order_without_4f_moments": "none"}, "run_times": {"this_property": ["Our DFT code, r²SCAN single point with band energies, 6 runs (36 atoms, 24 k-points): from 22 s (bands at 30 k-points) to 97 s (bands at 247 k-points) on 16 vCPUs (AMD EPYC), summing to 5.5 min.", "BoltzTraP2, band interpolation and Boltzmann transport (36 atoms, 6 bands, 472 irreducible k-points): 8 s on 4 vCPUs (Intel Xeon).", "Together these used 88 vCPU-minutes."]}}